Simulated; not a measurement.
{"formula": "Ag2AuSiSe4", "space_group": "I-42m", "property": "relaxed structure and formation energy", "method": {"name": "r²SCAN+rVV10", "program": "dft"}, "notes": ["A learned potential took the relaxation's first steps, and DFT finished it. No distortion of lower symmetry was looked for, except any that an order of spins or orbitals brings, so the crystal may be unstable against one.", "The values with spin–orbit coupling rest on a further run, with no atom moved. All the others leave it out.", "The hull is built from a list of measured and predicted phases of these elements, in the same method. Most of those were relaxed by a learned potential and then loosely by DFT, which in a few left the potential's cell as it was.", "In our tests the cohesive energies of 22 transition metals missed by 0.4 eV per atom on average, and a compound carries its elements' errors in proportion.", "The states at the Fermi level are averaged over about 0.1 eV.", "The formation energy is relative to fcc Ag, fcc Au, diamond Si and trigonal Se.", "Our list of phases has no other structure of this formula, so none was compared."], "structure": {"cell": {"a": 5.81, "c": 11.579}, "sites": [["Ag", "4d", 0, 0.5, 0.25], ["Au", "2a", 0, 0, 0], ["Si", "2b", 0, 0, 0.5], ["Se", "8i", 0.2277, 0.2277, 0.3868]], "relaxed_in": "r²SCAN+rVV10", "before_relaxation": {"source": "a calculated one from the Alexandria database", "space_group": "I-42m", "cell": {"a": 5.892, "c": 11.812}, "sites": [["Ag", "4d", 0, 0.5, 0.25], ["Au", "2a", 0, 0, 0], ["Si", "2b", 0, 0, 0.5], ["Se", "8i", 0.2274, 0.2274, 0.387]]}}, "values": {"formation_energy_eV_per_atom": -0.167, "energy_above_hull_meV_per_atom": 105, "cohesive_energy_eV_per_atom": 3.39, "band_gap_eV": 0.0, "states_at_fermi_level_per_eV_per_atom": 0.83, "unenhanced_sommerfeld_coefficient_mJ_per_K2_per_mol_of_atoms": 1.96, "density_g_per_cm3": 6.43, "volume_Å3_per_atom": 24.43, "magnetic_order": "none", "formation_energy_with_spin_orbit_eV_per_atom": -0.163, "band_gap_with_spin_orbit_eV": 0.0, "states_at_fermi_level_with_spin_orbit_per_eV_per_atom": 0.83, "dimensions_of_bonding": 3, "is_polar": false, "nearest_neighbours_Å": {"Si–Se": 2.28, "Au–Se": 2.59, "Ag–Se": 2.6}, "neighbours": {"Ag": "4 Se at 2.60 Å [AgSe₄ tetrahedron, angles 105 to 112°]", "Au": "4 Se at 2.59 Å [AuSe₄ tetrahedron, angles 105 to 119°]", "Si": "4 Se at 2.28 Å [SiSe₄ tetrahedron]", "Se": "1 Si at 2.28 Å, 1 Au at 2.59 Å and 2 Ag at 2.60 Å"}, "lowest_mixture_of_other_formulas": [{"formula": "Ag8SiSe6", "space_group": "Pmn2_1", "share_of_atoms": 0.469, "formation_energy_eV_per_atom": -0.23, "structure_is_from": "Alexandria"}, {"formula": "SiSe2", "space_group": "P2_1/c", "share_of_atoms": 0.281, "formation_energy_eV_per_atom": -0.504, "structure_is_by_analogy": true}, {"formula": "AuSe", "space_group": "C2/m", "share_of_atoms": 0.25, "formation_energy_eV_per_atom": -0.088, "structure_is_from": "the Materials Project"}], "energy_above_that_mixture_meV_per_atom": 105}, "notes_on_the_results": {"notes": ["Through its 4 Se, Ag shares corners with 4 Ag (Ag–Se–Ag 104°), 4 Au and 4 Si. Through its 4 Se, Au shares corners with 8 Ag and 4 Si. Through its 4 Se, Si shares corners with 8 Ag and 4 Au.", "The SiSe₂ in the mixture lies 15 meV per atom below a measured form, which is in space group Ibam (COD 2107125).", "No lower state came from starting with parallel or opposed spins."], "on_the_method": {"known_error": "On compounds with a large volume per atom in our tests, it missed measured formation enthalpies by 0.06 eV per atom and volumes by 1.7% on average. Its competing phases and elements may have used any of our builds. Put on one zero, their energies agreed within 0.13 meV per atom in nine of ten, but about one magnetic run in fifty ended in another state."}}, "run_times": {"relaxation_and_ground_state": ["The learned potential PET-MAD, first guess at the structure, which DFT may not use (8 atoms): 12 s on 4 vCPUs (Intel Xeon).", "r²SCAN+rVV10 single point, 7 runs (8 atoms): from 10 s (6×6×6 k-mesh, light settings) to 29 s (200 k-points, spin-polarised, light settings) on 4 vCPUs (AMD EPYC), summing to 2.2 min.", "r²SCAN+rVV10 single point, 2 runs (16 atoms, spin-polarised, light settings): 17 s (100 k-points) and 22 s (108 k-points) on 16 vCPUs (AMD EPYC).", "r²SCAN+rVV10 relaxation (8 atoms, 200 k-points, 6 steps): 11 s on 16 vCPUs (AMD EPYC).", "r²SCAN+rVV10 single point with band energies (8 atoms, 245 k-points, bands at 105 k-points): 8 s on 16 vCPUs (AMD EPYC).", "r²SCAN+rVV10 single point with density of states (8 atoms, 5×5×5 k-mesh, 10×10×10 k-mesh for the density of states): 10 s on 16 vCPUs (AMD EPYC).", "r²SCAN+rVV10+SOC single point with density of states (8 atoms, 5×5×5 k-mesh, 10×10×10 k-mesh for the density of states): 15 s on 16 vCPUs (AMD EPYC).", "Together these used 32 vCPU-minutes."]}}